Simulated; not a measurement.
{"formula": "LaCeN2I", "space_group": "P2_1/m", "property": "orbital make-up of the electronic states", "method": {"name": "r²SCAN+rVV10, with Löwdin's projections of the states", "program": "our DFT code", "known_error": "In our tests on 61 crystals, our DFT code and VASP agreed within 0.05 eV on a centre and 1 point on a share nine times in ten, but another choice of orbitals often changes a share by 10 to 60% of itself, and typically moves a centre by 0.1 eV, or by 0.3 for an early metal's d and 0.7 for a metal's p."}, "notes": ["Our DFT code projects the states on free atoms' orbitals, made orthogonal by Löwdin's method, and our own script averages over energy, so counts and shares are approximate.", "A shell's centre is the mean energy of the middle 80% of its filled states, over all its element's atoms, and its marks are the means around their 10% and 90% points. Its count includes its share of the bonds, so a formally empty shell has one too.", "What a shell has below the lowest energy that is counted, as in the 2s bands of N, O and F, is left out, so its count can be short.", "Energies are from the valence-band top, and states are counted down to −12 eV. A shell may have gaps between its marks, so its centre is a mean and needn't be a level. Weight in a distant band can pull a mark far out, and the centre too.", "The shares of the highest filled and the lowest empty state are means over any states that are degenerate with them. Those within 0.3 eV can differ, since a flatter band nearby can outweigh that state.", "The rest of the states lies in shells that aren't named, such as most elements' outer s, or in no orbital, as between the atoms. Most metals' empty p shells aren't projected on, so their neighbours' counts and shares take in part of that weight.", "The d shells of La and Ce are wide enough to take in part of the neighbours' states, so their weight in the filled states can be too high.", "The f shell of La is empty in the free atom, so its count is mixed in from other states, and its weight in the filled states depends much on the projection.", "These states are calculated without spin–orbit coupling, which would split Ce 4f and I 5p.", "The remaining notes are on the crystal's structure and ground state.", "The gap in r²SCAN+rVV10 is typically 20 to 30% too narrow, by our tests."], "values": {"filled_shells": {"La 5d": {"electrons_per_atom": 1.6, "centre_eV": -2.17, "lower_mark_eV": -7.8, "upper_mark_eV": -1.0}, "La 4f": {"electrons_per_atom": 0.2, "centre_eV": -1.16, "lower_mark_eV": -5.0, "upper_mark_eV": -0.2}, "Ce 5d": {"electrons_per_atom": 1.9, "centre_eV": -2.4, "lower_mark_eV": -8.2, "upper_mark_eV": -1.1}, "Ce 4f": {"electrons_per_atom": 1.0, "centre_eV": -0.88, "lower_mark_eV": -2.1, "upper_mark_eV": -0.2}, "N 2p": {"electrons_per_atom": 3.7, "centre_eV": -1.39, "lower_mark_eV": -2.4, "upper_mark_eV": -0.4}, "I 5p": {"electrons_per_atom": 5.3, "centre_eV": -3.09, "lower_mark_eV": -3.8, "upper_mark_eV": -1.8}}, "shares_within_0.3_eV_of_the_valence_band_top_percent": {"N 2p": 65, "Ce 4f": 21, "La 4f": 4, "Ce 5d": 3, "La 5d": 2, "I 5p": 1, "the rest": 4}, "shares_within_0.3_eV_of_the_conduction_band_bottom_percent": {"Ce 4f": 95, "Ce 5d": 2, "La 5d": 1, "N 2p": 1, "the rest": 1}, "shares_of_the_highest_filled_state_percent": {"N 2p": 65, "Ce 4f": 22, "La 4f": 4, "Ce 5d": 3, "La 5d": 1, "I 5p": 1, "the rest": 4}, "shares_of_the_lowest_empty_state_percent": {"Ce 4f": 93, "La 5d": 1, "the rest": 5}}, "structure": {"cell": {"a": 7.383, "b": 4.227, "c": 8.187, "beta": 106.43}, "sites": [["La", "2e", 0.1599, 0.25, 0.4197], ["Ce", "2e", 0.1354, 0.25, 0.9059], ["N", "2e", 0.9872, 0.25, 0.1109], ["N", "2e", 0.995, 0.25, 0.6363], ["I", "2e", 0.5431, 0.25, 0.2499]], "relaxed_in": "r²SCAN+rVV10", "starting_structure": "a calculated one from the Alexandria database"}, "ground_state": {"method": "r²SCAN+rVV10", "program": "our DFT code", "energy_above_hull_meV_per_atom": 0, "magnetic_order": "none"}, "run_times": {"this_property": ["Our DFT code, r²SCAN+rVV10 single point with density of states (10 atoms, 96 k-points, 728-point k-mesh for the density of states): 30 s on 16 vCPUs (Intel Xeon)."]}}